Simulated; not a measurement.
{"formula": "La2Ru2Zn3", "space_group": "C2/m", "property": "electron–phonon coupling and superconductivity", "method": {"name": "Harmonic phonons and their coupling to the electrons by linear response in r²SCAN, without spin–orbit coupling, and then the isotropic Eliashberg equations, with an assumed μ* of 0.13, the conventional value (arXiv:cond-mat/9604124), which we take at the phonons' root mean square energy", "program": "dft", "known_error": "In our tests on 39 superconductors it gave 0.3 to 5.5 times the measured transition temperature, and typically 1.3 times, on 20 its λ was typically 1.5 times the value inferred from experiment, and a few metals that hardly superconduct, or don't, got transitions of up to 12 K."}, "notes": ["The mesh of phonons stands for a supercell 12 Å wide. The electrons' smearing of 0.4 eV, with which the phonons were calculated, can hide a weak charge-density wave. For the sums over the Fermi surface, the phonons and their coupling were interpolated onto a much denser mesh.", "Our own script gets the gap at 0 K, which is Δ and not 2Δ, from the isotropic transition by Mitrović's fit, the coherence length from that gap, and the penetration depth from λ and the plasma energy, as means over directions for a crystal without defects."], "structure": {"cell": {"a": 9.889, "b": 4.046, "c": 7.662, "beta": 113.38}, "sites": [["La", "4i", 0.3649, 0, 0.2387], ["Ru", "4i", 0.3806, 0, 0.8], ["Zn", "2a", 0, 0, 0], ["Zn", "4i", 0.1558, 0, 0.4478]], "relaxed_in": "r²SCAN", "starting_structure": "a calculated one from the Open Quantum Materials Database"}, "values": {"electron_phonon_coupling_lambda": 0.71, "lambda_by_the_element_that_moves": {"La": 0.24, "Ru": 0.24, "Zn": 0.23}, "three_lowest_branches_share_of_lambda_percent": 41, "most_strongly_coupled_share_of_the_zone_that_gives_half_of_lambda_percent": 39, "superconducting_temperature_K": 2.6, "superconducting_temperature_at_other_mu_star_K": {"0.10": 3.5, "0.16": 1.8}, "superconducting_temperature_anisotropic_K": 3.2, "superconducting_temperature_by_mcmillans_formula_K": 2.8, "superconducting_temperature_by_allen_and_dynes_formula_K": 2.9, "superconducting_gap_meV": 0.4, "gap_spread_percent": 85, "london_penetration_depth_nm": 91, "coherence_length_nm": 100, "sommerfeld_coefficient_with_phonon_enhancement_mJ_per_K2_per_mol_of_formula_units": 16, "states_of_both_spins_at_fermi_level_per_eV_per_atom": 0.57, "plasma_energy_eV": 2.8, "root_mean_square_fermi_speed_1e6_m_per_s": 0.33, "coupling_weighted_logarithmic_mean_phonon_energy_meV": 8.9, "coupling_weighted_root_mean_square_phonon_energy_meV": 11, "lambda_times_mean_square_phonon_energy_meV2": 88, "phonon_energy_below_which_half_of_lambda_lies_meV": 9.1, "highest_phonon_energy_meV": 32}, "ground_state": {"method": "r²SCAN", "program": "dft", "energy_above_hull_meV_per_atom": 39, "magnetic_order": "none"}, "notes_on_the_results": {"notes": ["The anisotropic transition temperature is from equations that let the gap vary over the Fermi surface, and follow the density of states away from the Fermi level. At a quarter of that temperature, the middle 90% of the states at the Fermi level have gaps of 0.27 to 0.65 meV, a spread of 85% of their mean.", "With an eighth of the points on the mesh for the Fermi surface, λ comes out within 1%, and the transition within 0.1 K. The full mesh's density of states is within 3% of the converged one. The phonons' own mesh wasn't refined. At q = (0, 0, 0.5), q = (0.5, 0.5, 0), q = (0.5, 0.5, 0.5), q = (0.5, 0.5, −0.5) and q = (1, 0, 0) in the reciprocal axes of the cell that is given, where a distortion would double the primitive cell, the phonons are merely interpolated, so an instability there could be missed."]}, "run_times": {"this_property": ["r²SCAN single point (7 atoms, 72 k-points): 4 s on 4 vCPUs (AMD EPYC).", "r²SCAN single point (7 atoms, 735 k-points): 12 s on 16 vCPUs (Intel Xeon).", "r²SCAN relaxation (7 atoms, 288 k-points, 5 steps): 8 s on 16 vCPUs (AMD EPYC).", "r²SCAN DFPT electron–phonon coupling with its ground state, Boltzmann resistivity and Eliashberg equations (7 atoms, 324 k-points, 12-point q-mesh, 6,144-point fine k- and q-mesh): 21 min on 60 vCPUs (AMD EPYC).", "Together these used 21 vCPU-hours."]}}